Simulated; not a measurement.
{"formula": "Sc2NbNi9", "space_group": "P4/mmm", "property": "optical response and colour of a metal", "method": {"name": "r²SCAN", "program": "dft", "known_error": "In our tests on 21 metals, its reflectance near 633 nm missed the measured one by 4 percentage points in the median, but by 19 to 28 in copper, TiN and AuAl₂, and in an earlier test by 38 in VN."}, "notes": ["The spectrum is that of independent particles, without local fields or spin–orbit coupling. The free electrons' damping isn't calculated, but taken as 0.1 eV. The transitions between bands are smeared by 0.1 eV, and their lifetimes, which would smooth peaks and dips, are left out.", "A reflectance is a flat surface's at normal incidence, and the colour is that of its mirror reflection in daylight. They and ε are means over polarisations. The film is free-standing and has that mean ε, and the sunlight is AM1.5G. The sphere is far smaller than the wavelength, and a value for a range is a mean over photon energy.", "These are the figures of the magnetic order that is given, and can change much with that order. The plasma energy and colour can be far off if the moments are false.", "The lowest plasmon is taken as the first energy at which ε₁ rises through zero with an ε₂ under 2, or under 5 if that zero is sharp. The strongest peak of energy loss can lie far higher. Over 8 eV ε₁ often grazes zero, so the plasmon can be many eV wide, and another zero could have counted. Its energy hasn't been tested against measurement."], "caution": "The crystal's structure or ground state is in some doubt; see the notes after the results.", "values": {"unscreened_plasma_energy_of_free_electrons_eV": 2.97, "least_unscreened_plasma_energy_over_polarisations_eV": 2.92, "polarisation_of_plasmon_and_onset": "none, as they are those of the mean ε", "lowest_plasmon_eV": 14.67, "interband_onset_eV": null, "reflectance_percent": {"450 nm": 62, "550 nm": 63, "633 nm": 63, "650 nm": 64}, "permittivity_at_633_nm": {"ε1": 4.0, "ε2": 41}, "interband_ε2": {"0.5 eV": 6.7, "0.75 eV": 11, "1 eV": 28, "1.25 eV": 37, "1.5 eV": 46, "2 eV": 40, "3 eV": 23, "5 eV": 8.0}, "colour_CIELAB": {"L*": 83, "a*": 0, "b*": 0, "C*": 0}, "sunlight_absorbed_by_an_opaque_piece_percent": 39, "daylight_through_a_10_nm_film_percent": 11, "width_of_hyperbolic_range_eV": 0.0, "absorption_of_a_small_sphere_in_water_um2_per_um3": {"400 to 700 nm": 8.4, "700 to 1350 nm": 2.0}, "mean_interband_ε2_from_800_to_2500_nm": 27}, "structure": {"cell": {"a": 3.653, "c": 11.003}, "sites": [["Sc", "2g", 0, 0, 0.3352], ["Nb", "1a", 0, 0, 0], ["Ni", "1c", 0.5, 0.5, 0], ["Ni", "2e", 0, 0.5, 0.5], ["Ni", "2h", 0.5, 0.5, 0.3296], ["Ni", "4i", 0, 0.5, 0.1606]], "relaxed_in": "r²SCAN", "starting_structure": "a calculated one from the Alexandria database"}, "ground_state": {"method": "r²SCAN", "program": "dft", "energy_above_hull_meV_per_atom": 5, "magnetic_order": "ferromagnetic", "kind_of_order_is_decided_in_this_method": false}, "notes_on_the_results": {"notes": ["The free electrons' plasma energy is 2.97 eV (3.0 across c and 2.9 along c). The mean ε₁ first rises through zero at 0.46 eV, but with an ε₂ of 15 that is too damped to count as a plasmon. The lowest zero that is sharp, or has little loss, is the plasmon at 14.67 eV.", "Up to 8 eV, the mean ε₂ of the transitions between bands has a local peak of 50 at 1.7 eV. It is already over 1 at 0.3 eV, the lowest energy that is looked at, so no onset is given. A clear window, in which it stays under 1 just above the plasmon, is looked for only where the plasmon lies under 5 eV.", "The absorption of a small sphere of it in water has no strong, clear peak between 0.5 and 5 eV, but rises to 61 μm² per μm³ by 5 eV. The sphere's plasmon needs ε₁ near −3.5 and a small ε₂.", "From 2.12 eV to 2.37 eV, ε₁ is negative for one polarisation and positive for another. But to count as hyperbolic it has to be larger in size than ε₂ in both, and no such range is 0.05 eV wide. Within that stretch it comes nearest at 2.26 eV, where ε is −3.4 + 35i across c and 3.3 + 35i along c.", "The remaining notes are on the crystal's structure and ground state.", "The magnetic order is undecided, since no order with opposed spins was tried. DFT often gives a metal weak moments that the real one lacks, so this one's may not be real."]}, "run_times": {"this_property": ["r²SCAN single point with independent-particle optics (12 atoms, 588 k-points, 147-point k-mesh for the optics, 207 bands, k·p interpolation between the k-points, spin-polarised): 1.7 min on 16 vCPUs (AMD EPYC)."]}}